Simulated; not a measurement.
{"formula": "Rh4SnGe3", "space_group": "Pm", "property": "Bader charges", "method": {"name": "r²SCAN, with Bader's analysis of the density", "program": "our DFT code", "known_error": "In our tests on over 100 crystals, our DFT code's and VASP's mean charges of an element differed by 0.01 e in the median, and by about 0.3 e at most, in perchlorates, where our DFT code's match a calculation with all the electrons."}, "notes": ["Sites are numbered by element in the order of the structure's list, and are given only where an element's atoms differ by 0.05 e or more.", "A Bader charge is not an oxidation state: in a salt it's usually smaller, and in an alloy it also counts how the atoms share the space.", "Our own script averages the atoms' charges, and gives any maximum of the density on a bond between two like atoms of a non-metal or metalloid to those atoms.", "Electrons between the atoms, as in an electride, count as an atom's unless the density has a maximum there.", "The values leave out spin–orbit coupling."], "values": {"mean_charges_e": {"Rh": -0.48, "Sn": 0.72, "Ge": 0.4}, "charges_of_unlike_sites_e": {"Rh1": -0.44, "Rh2": -0.47, "Rh3": -0.5, "Rh4": -0.52, "Ge1": 0.47, "Ge2": 0.33, "Ge3": 0.42}, "mean_basin_volumes_Å3": {"Rh": 17.2, "Sn": 16.8, "Ge": 14.3}}, "structure": {"cell": {"a": 5.709, "b": 3.486, "c": 6.467, "beta": 90.37}, "sites": [["Rh", "1a", 0, 0, 0], ["Rh", "1a", 0.4901, 0, 0.0752], ["Rh", "1b", 0.0102, 0.5, 0.6121], ["Rh", "1b", 0.4918, 0.5, 0.5133], ["Sn", "1a", 0.8049, 0, 0.3705], ["Ge", "1a", 0.3029, 0, 0.7249], ["Ge", "1b", 0.2027, 0.5, 0.2228], ["Ge", "1b", 0.6991, 0.5, 0.8727]], "relaxed_in": "r²SCAN", "starting_structure": "a calculated one from the Open Quantum Materials Database"}, "ground_state": {"method": "r²SCAN", "program": "our DFT code", "energy_above_hull_meV_per_atom": 46, "magnetic_order": "none"}, "run_times": {"this_property": ["Our DFT code, r²SCAN single point with Bader charges (8 atoms, 672 k-points): 23 s on 16 vCPUs (AMD EPYC)."]}}